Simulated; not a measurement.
{"formula": "Ba2TiVS6", "space_group": "P-3m1", "property": "altermagnetism and spin splitting", "method": {"name": "r²SCAN", "program": "dft", "known_error": "Its classing of a given order agreed with a second analysis for all 137 antiferromagnets in our tests, so it is as sure as the calculated order and structure."}, "notes": ["These values belong to the calculated collinear order, which may well not be the real one, and another order would have others.", "The remaining notes are on the crystal's structure and ground state.", "r²SCAN can choose the wrong magnetic order, or give one to a crystal that really has none."], "caution": "The crystal's structure or ground state is in some doubt; see the notes after the results.", "values": {"is_altermagnet": false, "largest_spin_moment_within_a_sphere_μB": 0.67}, "structure": {"cell": {"a": 6.783, "c": 5.685}, "sites": [["Ba", "2d", "1/3", "2/3", 0.2565], ["Ti", "1a", 0, 0, 0], ["V", "1b", 0, 0, 0.5], ["S", "6i", 0.1647, 0.8353, 0.7437]], "relaxed_in": "r²SCAN", "starting_structure": "a calculated one from the Materials Project"}, "ground_state": {"method": "r²SCAN", "program": "dft", "energy_above_hull_meV_per_atom": 28, "magnetic_order": "antiferromagnetic", "kind_of_order_is_decided_in_this_method": false}, "notes_on_the_results": {"notes": ["In the calculated order, spins are opposed in all of the V–V pairs at 5.68 Å and in 2/3 at 6.78 Å. The real crystal's pattern can be another.", "It isn't an altermagnet, since a translation takes one spin's atoms to the other's, which makes the two spins' bands the same at every k-point. None of the orders that were searched is one.", "The remaining notes are on the crystal's structure and ground state.", "The magnetic order is undecided, since the states that were compared may fill their orbitals differently.", "Calculated moments can open a gap as narrow as this crystal's in one that is really a metal, as r²SCAN's do in TaSe₂, though a real gap may also be wider."]}}